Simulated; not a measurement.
{"formula": "Zr2NbB6", "space_group": "P6/mmm", "property": "plasma frequency and Fermi velocity", "method": {"name": "r²SCAN", "program": "The DFT code and BoltzTraP2 26.3.1", "known_error": "In our tests on 28 metals, its plasma frequencies missed the measured ones by 13% in the median and were mostly too high, most of all in the magnets Fe and FeSn, at 1.7 and 2.6 times the measured."}, "notes": ["BoltzTraP2 interpolated the bands from 192 irreducible k-points. The sums over the Fermi surface are at 300 K, without spin–orbit coupling. The plasma frequency is Drude's, unscreened. All electrons are taken to have one mean free path λ, which isn't calculated. Correlations that make electrons heavier are left out."], "values": {"plasma_frequency_eV": 6.37, "rms_fermi_velocity_1e5_m_per_s": 8.73, "resistivity_times_mean_free_path_1e-16_ohm_m2": 11.0, "lowest_plasma_frequency_eV": 5.62, "highest_plasma_frequency_eV": 6.72, "resistivity_times_mean_free_path_along_best_axis_1e-16_ohm_m2": 9.82, "resistivity_times_mean_free_path_along_worst_axis_1e-16_ohm_m2": 14.4}, "structure": {"cell": {"a": 3.144, "c": 10.414}, "sites": [["Zr", "2e", 0, 0, 0.3282], ["Nb", "1a", 0, 0, 0], ["B", "2d", "1/3", "2/3", 0.5], ["B", "4h", "1/3", "2/3", 0.1589]], "relaxed_in": "r²SCAN", "starting_structure": "a calculated one, made by putting other elements into a structure from the Materials Project or the Crystallography Open Database and relaxing it with the learned potential PET-OMat"}, "ground_state": {"method": "r²SCAN", "program": "dft", "energy_above_hull_meV_per_atom": 2, "magnetic_order": "none"}, "notes_on_the_results": {"notes": ["The plasma frequency is 6.72 eV in the ab plane and 5.62 along c, with a root mean square of 6.37. On their own k-mesh, these sums have 0.20 states per eV and atom at the Fermi level.", "The resistivity times λ is 9.82 × 10⁻¹⁶ Ω m² in the ab plane and 14.4 along c, with a harmonic mean of 11.0."]}, "run_times": {"this_property": ["r²SCAN single point with band energies, 2 runs (9 atoms, 588 k-points): 9 s (bands at 81 k-points) and 12 s (bands at 192 k-points) on 4 vCPUs (AMD EPYC).", "r²SCAN single point with band energies (9 atoms, 588 k-points, bands at 320 k-points): 8 s on 16 vCPUs (AMD EPYC).", "BoltzTraP2, band interpolation and Boltzmann transport, 2 runs (9 atoms, 3 bands): 7 s (81 irreducible k-points) and 7 s (192 irreducible k-points) on 4 vCPUs (AMD EPYC).", "Together these used 4.5 vCPU-minutes."]}}